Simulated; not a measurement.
{"formula": "UAuGe", "space_group": "P6_3/mmc", "property": "plasma frequency and Fermi velocity", "method": {"name": "r²SCAN", "program": "The DFT code and BoltzTraP2 26.3.1", "known_error": "In our tests on 28 metals, its plasma frequencies missed the measured ones by 13% in the median and were mostly too high, most of all in the magnets Fe and FeSn, at 1.7 and 2.6 times the measured."}, "notes": ["BoltzTraP2 interpolated the bands from 1260 irreducible k-points. The sums over the Fermi surface are at 300 K, without spin–orbit coupling, averaged over magnetic domains. The plasma frequency is Drude's, unscreened. All electrons are taken to have one mean free path λ, which isn't calculated. Correlations that make electrons heavier are left out.", "In reality an actinide's 5f bands are much changed by spin–orbit coupling and by correlation, which are left out, so these figures are only a rough guide wherever those bands reach the Fermi level.", "These are the figures of the magnetic order that is given, and can change much with that order.", "The remaining notes are on the crystal's structure and ground state.", "A partly filled 5f shell has several states in r²SCAN, and a calculation can end in one that is up to 0.1 eV per atom above the lowest, with another gap and another ranking of the magnetic orders. In our tests, r²SCAN's volumes for metals with moments on uranium ran from 4% too small to 7% too large.", "DFT can miss strong correlation in the 5f bands of uranium, so the real states at the Fermi level may be quite different.", "r²SCAN can give a metal moments that are too large, or that the real one lacks, and can choose the wrong order."], "caution": "The crystal's structure or ground state is in some doubt; see the notes after the results.", "values": {"plasma_frequency_eV": 1.7, "rms_fermi_velocity_1e5_m_per_s": 1.63, "resistivity_times_mean_free_path_1e-16_ohm_m2": 30.5, "lowest_plasma_frequency_eV": 1.4, "highest_plasma_frequency_eV": 2.18, "resistivity_times_mean_free_path_along_best_axis_1e-16_ohm_m2": 19.6, "resistivity_times_mean_free_path_along_worst_axis_1e-16_ohm_m2": 42.3}, "structure": {"cell": {"a": 4.408, "c": 15.803}, "sites": [["U", "2a", 0, 0, 0], ["U", "2b", 0, 0, 0.25], ["Au", "4f", "1/3", "2/3", 0.1407], ["Ge", "4f", "1/3", "2/3", 0.6119]], "relaxed_in": "r²SCAN", "starting_structure": "a measured one from the Crystallography Open Database"}, "ground_state": {"method": "r²SCAN", "program": "dft", "energy_above_hull_meV_per_atom": 0, "magnetic_order": "antiferromagnetic"}, "repeats": [{"of": "a sum over the Fermi surface", "report": ["It gave no result. The electrons settled in another state when the bands were calculated."], "run_times": {"this_calculation": ["BoltzTraP2, band interpolation and Boltzmann transport, 2 runs (24 atoms): 3 s (26 bands, 40 irreducible k-points) and 6 s (24 bands, 84 irreducible k-points) on 4 vCPUs."]}}], "notes_on_the_results": {"notes": ["The plasma frequency is 1.40 eV in the ab plane and 2.18 along c, with a root mean square of 1.70. On their own k-mesh, these sums have 0.92 states per eV and atom at the Fermi level.", "The resistivity times λ is 42.3 × 10⁻¹⁶ Ω m² in the ab plane and 19.6 along c, with a harmonic mean of 30.5.", "The remaining notes are on the crystal's structure and ground state.", "Learned potentials relaxed some other structures of this formula and put them higher, and DFT didn't calculate them, so one may still be lower.", "The ground state's moments on uranium are the spins alone, without the orbital moments that spin–orbit coupling brings. The real moments on uranium, and their order, may be quite different, and in many such metals they vanish.", "In its magnetic order, a distortion strains the crystal by up to 0.2% and shifts atoms by up to 0.02 Å, which is averaged out in the structure that is given."]}, "run_times": {"this_property": ["r²SCAN single point with band energies, 16 runs (24 atoms, 180 k-points, spin-polarised): from 7.0 min (bands at 40 k-points) to 19 min (bands at 420 k-points) on 32 vCPUs (AMD EPYC), summing to 3.2 h.", "r²SCAN single point with band energies, 12 runs (24 atoms, 180 k-points, spin-polarised): from 4.5 min (bands at 84 k-points) to 19 min (bands at 198 k-points) on 16 vCPUs (AMD EPYC), summing to 1.7 h.", "BoltzTraP2, band interpolation and Boltzmann transport, 5 runs (24 atoms): from 4 s (26 bands, 40 irreducible k-points) to 16 s (26 bands, 1,260 irreducible k-points) on 4 vCPUs (AMD EPYC), summing to 38 s.", "Together these used 130 vCPU-hours."]}}